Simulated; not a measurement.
{"formula": "Pb2Mn2CrO9", "space_group": "P-1", "property": "magnetic ordering temperature, exchange couplings and magnons", "method": {"name": "r²SCAN+U (U = 1.7 eV on Mn and 1 eV on Cr) fit to collinear orders' energies, with a classical Monte Carlo", "program": "The DFT code and UppASD 6.0.2", "known_error": "On oxides and fluorides with a U it was mostly too low, and came within a quarter of the measured ordering temperature for 7 of 9 in our first test but only 1 of 11 in a second, where it gave 0.1 to 2 times the measured one, and it was far too high for a ferromagnetic iodide."}, "notes": ["These values belong to the calculated collinear order, which may well not be the real one, and another order would have others.", "The couplings are from the energies of collinear orders, with the relaxed crystal held. 30 runs were made, in cells of up to 56 atoms. The k-meshes have 12 to 24 points.", "The model leaves out anisotropy, which can hold a collinear order against a small gain.", "The Curie–Weiss temperature is much rougher than an ordering temperature, and can have the wrong sign where couplings compete.", "A coupling's neighbours are the number of such pairs that an atom of its first site has, on average.", "With the same couplings, quantum spins S would have mean-field and Curie–Weiss temperatures (S + 1)/S times as large as these classical ones.", "With a U the couplings and magnons may still be too strong. Classical spins order too low, which can hide that in the temperature.", "An element's sites are numbered as they come in the structure.", "The values leave out spin–orbit coupling.", "The remaining notes are on the crystal's structure and ground state.", "In our tests on oxides, the gap in r²SCAN with a U missed measured ones by 0.5 eV on average, and was about as often too wide as too narrow.", "r²SCAN+U can choose the wrong magnetic order, or give one to a crystal that really has none."], "caution": "Some of these results are doubtful; see the notes after them.", "structure": {"cell": {"a": 5.018, "b": 7.582, "c": 10.391, "alpha": 91.49, "beta": 98.96, "gamma": 109.28}, "sites": [["Pb", "2i", -0.0114, 0.1072, 0.3231], ["Pb", "2i", 0.4004, 0.4626, 0.7613], ["Mn", "2i", 0.0983, 0.6955, -0.0015], ["Mn", "2i", 0.3034, 0.1055, 0.0065], ["Cr", "2i", 0.3115, 0.7348, 0.4511], ["O", "2i", 0.0509, 0.8268, 0.4353], ["O", "2i", 0.0548, 0.9066, 0.0958], ["O", "2i", 0.0792, 0.4859, 0.8963], ["O", "2i", 0.1906, 0.5146, 0.3946], ["O", "2i", 0.2412, 0.2867, 0.1091], ["O", "2i", 0.3295, 0.8904, 0.9028], ["O", "2i", 0.4528, 0.1525, 0.6347], ["O", "2i", 0.4546, 0.7618, 0.6088], ["O", "2i", 0.4677, 0.7283, 0.0897]], "relaxed_in": "r²SCAN+U (U = 1.7 eV on Mn and 1 eV on Cr)", "starting_structure": "a measured one from the Crystallography Open Database"}, "values": {"curie_temperature_K": null, "mean_field_temperature_K": null, "curie_weiss_temperature_K": 55, "model_keeps_the_order": false, "magnon_bandwidth_meV": null, "mean_spins_with_what_they_induce_μB": {"Mn1": 3.0, "Mn2": 3.0}, "chief_couplings": [{"pair": "Mn1–Mn1", "distance_Å": 2.8, "neighbours": 1, "J_meV": 3.13}, {"pair": "Mn1–Mn1", "distance_Å": 5.02, "neighbours": 1, "J_meV": 0.84}, {"pair": "Mn1–Mn1", "distance_Å": 5.02, "neighbours": 1, "J_meV": 0.82}, {"pair": "Mn1–Mn1", "distance_Å": 5.02, "neighbours": 2, "J_meV": -0.2}, {"pair": "Mn1–Mn1", "distance_Å": 5.74, "neighbours": 1, "J_meV": -0.53}, {"pair": "Mn1–Mn2", "distance_Å": 2.89, "neighbours": 1, "J_meV": 3.5}, {"pair": "Mn1–Mn2", "distance_Å": 2.89, "neighbours": 1, "J_meV": 0.75}, {"pair": "Mn1–Mn2", "distance_Å": 2.93, "neighbours": 1, "J_meV": 3.62}, {"pair": "Mn1–Mn2", "distance_Å": 4.91, "neighbours": 1, "J_meV": -0.26}, {"pair": "Mn1–Mn2", "distance_Å": 4.93, "neighbours": 1, "J_meV": -0.26}, {"pair": "Mn1–Mn2", "distance_Å": 5.73, "neighbours": 1, "J_meV": -0.56}, {"pair": "Mn1–Mn2", "distance_Å": 5.8, "neighbours": 1, "J_meV": -0.72}, {"pair": "Mn2–Mn2", "distance_Å": 2.91, "neighbours": 1, "J_meV": 6.32}, {"pair": "Mn2–Mn2", "distance_Å": 2.94, "neighbours": 1, "J_meV": 4.89}, {"pair": "Mn2–Mn2", "distance_Å": 5.02, "neighbours": 2, "J_meV": 1.0}, {"pair": "Mn2–Mn2", "distance_Å": 5.66, "neighbours": 1, "J_meV": -0.68}]}, "ground_state": {"method": "r²SCAN+U", "program": "dft", "energy_above_hull_meV_per_atom": 0, "magnetic_order": "ferromagnetic", "kind_of_order_is_decided_in_this_method": false}, "notes_on_the_results": {"notes": ["They are fitted to E = −Σ J e·e over pairs of unit vectors, so a positive J favours parallel spins. There are 17 couplings, out to 10.2 Å, which take in those of longer bonds. Of the couplings, 1 is too small to tell from none, and taken as none. The fit has no separate term for 2 bonds within that reach, the shortest at 5.76 Å, so their couplings are either missing or taken in by others. The fit misses the energies by 0.03 meV per spin, where those energies span 12 meV per spin.", "All of one atom's couplings add up to: Mn1 +9.93, Mn2 +18.6 meV.", "Cooled in UppASD, the model ends in a spiral or canted state, 0.16 meV per spin below this order. That gain is 2.2% of the cooled state's energy. In that state the Mn1–Mn1 pairs at 2.80 Å that are parallel in this order have a mean cosine of −0.14, and the Mn1–Mn2 pairs at 5.73 Å that are parallel in this order have a mean cosine of −0.36.", "In a classical Monte Carlo (UppASD) the cooled state orders at 12 K, against 68 K in mean field. Since that state isn't the collinear order that was calculated, neither of its temperatures is given as a value. In one direction its order has next to no stiffness, since its layers or chains are hardly coupled or since couplings cancel, and a lone layer or chain of such spins never quite orders. So the Monte Carlo's figure is only an estimate: the temperature at which the order spreads across the finite sample that was simulated, or across one of its layers. Whether and where the real crystal orders would depend on its anisotropy and on quantum fluctuations, which are left out.", "The remaining notes are on the crystal's structure and ground state.", "The magnetic order is undecided, since the lowest states are too close to rank with confidence.", "The gap depends on the order: in r²SCAN+U and on the same k-points, another state, with opposed spins and no net moment, has a gap that is 0.27 eV wider."]}, "run_times": {"this_property": ["r²SCAN+U single point, 30 runs (spin-polarised): from 12 s (28 atoms, 24 k-points) to 63 s (56 atoms, 18 k-points) on 16 vCPUs (AMD EPYC), summing to 17 min.", "UppASD, classical Heisenberg Monte Carlo temperature scan with the model's ground state (4 spins and 25 couplings per cell, supercells of some thousands of spins): 89 s on 16 vCPUs (AMD EPYC).", "Together these used 4.9 vCPU-hours."]}}